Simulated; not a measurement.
{"subject": "A step of wet etching: the Al–N bond of Al(OH)₂(H₂O)–NHAl(OH)₂(H₂O), attacked in water by HF, with 3 further water molecules", "context": "The cluster is a free molecule that stands for one site of AlN, with no lattice to hold it. A metal starts with at most four neighbours here, fewer than it has in many solids, and so may react far more easily than its film. Its levels include its uptake of water, which is taken to be fast, so they aren't like for like with a nonmetal's. It can take up only the case's own few waters, which it shares with any second metal, so it may still have too few. The etchant is met in dilute HF. Clusters and etchants are crossed systematically, so this needn't be a workable etch, and one step's rate isn't a film's etch rate.", "cluster_smiles": "[OH][Al]([OH])(<-[OH2])[NH:2][Al:1]([OH])([OH])<-[OH2]", "etchant_smiles": "[FH:3]", "numbered_atoms": "1 is the centre, 2 leaves it, and 3 or an atom like it attacks. Protons on N, O, S and halogens are free to move, so the names are of the starting forms.", "total_charge": 0, "method": {"search": "A learned potential (OrbMol-v2), with a correction for the solvent that we fitted to DFT, searched at random for the complexes, intermediates and saddles, with protons passing directly or by way of the other molecules. It kept only paths on which the named etchant breaks the named bond, though a water may bind the centre too, and which leave the cluster's other bonds whole. So an attack by another of the molecules, on another bond or on a capping group may be faster. It also left out structures with a further bridge to a metal, which can be much lower. Most of that search ran on a quicker network that we taught to copy the potential, which then refined the lowest. A second search tried more of the waters on each metal, and other ways of sharing them and their protons, at the minima and saddles of the likelier paths, and a third did so again at those that then seemed to decide the barrier. DFT converged those that seemed clearly lower, and ωB97M-V chose among them. B3LYP-D4 binds each of a metal's ligands about 10 kJ/mol more weakly than ωB97M-V. That, and its liking for H₃O⁺, were then allowed for in choosing those forms, the paths and the side wells. All structures are closed shells, so no path by way of radicals, or of the solid's own electrons and holes, was searched.", "structures_and_vibrations": "B3LYP-D4 in PySCF, in a C-PCM continuum of water with SMD's radii (but at least 2 Å for metals), then converged the lowest candidates, followed each saddle downhill to both its ends by relaxations in short steps, and gave the vibrations, by differences of its forces. Its basis is def2-SVP on H to F, and def2-TZVP on heavier atoms without the main groups' f functions, with diffuse functions on N, chalcogens and halogens. Every structure, vibration and energy here is from DFT or beyond. ", "energies": "Final energies are single points by PySCF, in the def2-TZVPD basis with density fitting, in SMD's continuum of water at 25 °C, with SMD18's radii for Br and I and at least 2 Å for each metal. Elements past Kr have def2's scalar-relativistic core potentials, and there is no other relativity, no spin–orbit coupling and no counterpoise correction. The second continuum is C-PCM, with 1.2 times the van der Waals radii (1.32 Å for H, and at least 2.4 Å for metals) and no surface tensions. The values in a vacuum are on the same structures. There most ions with two or more negative charges don't bind their last electrons, which only the basis holds in. CCSD(T) is a composite estimate of its basis limit in a vacuum, with ωB97M-V's solvation energy added: Hartree–Fock in quadruple zeta, MP2's correlation extrapolated from triple and quadruple zeta (both by PySCF), and Psi4's DLPNO-CCSD(T) less its local MP2 in triple zeta, with its normal cut-offs, but for a tight one on pairs and looser ones on triples. The bases are jun-cc-pV(n+d)Z for H, B to F and Al to Cl, cc-pwCVnZ for the d block, and aug-cc-pwCVnZ less its highest diffuse shell for the heavier p block, with core potentials from Cu on. The d block's outer cores and the heavier p block's d shells are correlated, and other cores are frozen. On 14 small reactions of ours, the local approximation was 0.014 eV (0.6% of their mean size) from canonical CCSD(T) on average, and at most 0.04 eV (3%), and bound every complex a little too weakly.", "charges_and_bond_orders": "Charges, Wiberg's bond orders (both in intrinsic atomic orbitals) and frontier levels are ωB97M-V's in SMD. Atoms are numbered by their lines in that point's own structure, and angles are in degrees.", "free_energies": "A free energy adds to each method's energy the zero-point and thermal terms of a rigid rotor and harmonic oscillator, with Grimme's free-rotor entropy for soft modes, at 1 mol/L. Each state is the lowest arrangement that was found for it, with no symmetry number or entropy of conformers, so values are for one bond. Changes of conformer and of hydrogen bonds, the moves of protons away from an intermediate's centre or within the reactants' and products' complexes, and a metal's uptake of water are all taken to be fast.", "barriers_and_rates": "The barrier is the largest rise in free energy along the path, from the separate reactants, their complex, or any intermediate that is reached before that rise's top. B3LYP-D4, with estimated thermal terms, judges which minima off the path are so reached. But where such a minimum seemed deep enough to raise the barrier, and its way in lay within about 30 kJ/mol of that top, ωB97M-V at 25 °C settles it for all methods. Every method's barrier is along the path that is lowest by ωB97M-V, which needn't be its own lowest. Rates are Eyring's, with no tunnelling or recrossing. The continuum is that of pure water at 25 °C at every temperature, which is a rough stand-in for a hot or concentrated bath, and its own entropy is counted in the energy. Bringing molecules together costs a gas's entropy here, so a barrier from the separate reactants probably grows too fast with temperature, by roughly 15 kJ/mol in 100 K, and these rates give no reliable activation energy."}, "known_errors": "These calculations missed their check against measurements, in every method. On 31 measured rates of molecules in water, ωB97M-V's barriers are 13 kJ/mol (17%) off on average, which is over a hundredfold in rate. It orders 49 of 53 clearly different pairs of molecules' rates rightly, but its differences are about as far off as the measured ones are large. Against 19 etch rates of Si, Ge and their compounds, each taken as one site's barrier, it's 27 kJ/mol (30%) off, and orders only 16 of 21 clear pairs rightly, so it doesn't predict selectivities. Its 22 activation energies are 30 kJ/mol (51%) too low on average. No molecule tested an oxidation, fluoride's attack on Si, or any bond of Si or Ge but Si–O, and nothing tested HfO₂, ZrO₂, a low-k film or any III–V compound but AlN. For metals, ωB97M-V's barriers are 15 kJ/mol (29%) too low on average for eight exchanges on dissolved Al and Ga. Against nine etch rates of metals' oxides they are 44 (54%) too low, and order only 8 of 14 clear pairs rightly. In our own tests, three new searches in place of the one, with an earlier and less thorough way of following them up, moved 102 barriers by 4 kJ/mol (6%) on average, 13 of them by over 10, and by at most 26. Converging and vibrating the structures again in a triple-zeta basis on every atom moved 21 smaller cases' barriers by 1.2 kJ/mol (1.4%) on average, and by at most 4. The forces leave out the grid's response. Adding it, on a finer grid, moved 34 structures' free energies by 0.3 kJ/mol on average (0.4% of a typical barrier), and by at most 3.", "separate_reactants": {"about": "The zero of every level is the cluster alone at 1 mol/L, and the etchant together with its waters at 1 mol/L, each in the continuum. The cluster's form has NH₂(Al)(Al) and OH(Al) in place of the named form's NH(Al)(Al) and OH₂(Al), since none was found that is clearly lower by ωB97M-V. Its metal has taken up no more water there, so the other levels include any that it then binds.", "cluster": {"centre": "Al6", "centre's_charge": 1.55, "centre's_neighbours": [{"atoms": "Al6–N5", "group": "NH₂(Al), which leaves", "length_ang": 1.929, "bond_order": 0.43, "charge": -1.07, "hydrogen_bonds_accepted": 0}, {"atoms": "Al6–O7", "group": "OH", "length_ang": 1.746, "bond_order": 0.65, "charge": -0.99, "hydrogen_bonds_accepted": 0, "angle_from_the_leaving_atom": 110}, {"atoms": "Al6–O8", "group": "OH", "length_ang": 1.745, "bond_order": 0.66, "charge": -0.99, "hydrogen_bonds_accepted": 0, "angle_from_the_leaving_atom": 112}, {"atoms": "Al6–O9", "group": "OH", "length_ang": 1.787, "bond_order": 0.53, "charge": -0.9, "hydrogen_bonds_accepted": 1, "angle_from_the_leaving_atom": 99}], "highest_filled_eV": -10.821, "lowest_empty_eV": 0.446}, "etchant_with_its_waters": {"molecules": "HF + 3 H₂O", "highest_filled_eV": -11.694}}, "mechanism": "binding first: the metal takes a new group, beside its waters or in place of one, and the bond breaks afterwards", "lowest_path_found": [{"point": "the reactants' complex", "molecules": "Al₂H₁₄NO₈⁺ + F⁻ + H₂O", "free_energy_at_25_C_kJ_per_mol": {"ωB97M-V": -18.6, "PBE0-D3(BJ)": -10.1, "r²SCAN-D4": -23.0, "LC-ωPBE-D3(BJ)": -15.3, "CCSD(T)": -10.7, "ωB97M-V in C-PCM": -28.9}, "energy_without_thermal_terms_by_ωB97M-V_kJ_per_mol": -99.7, "centre": "Al6", "centre's_charge": 1.46, "centre's_neighbours": [{"atoms": "Al6–N5", "group": "NH₂(Al), which leaves", "length_ang": 1.994, "bond_order": 0.41, "charge": -1.04, "hydrogen_bonds_accepted": 0}, {"atoms": "Al6–O7", "group": "OH", "length_ang": 1.803, "bond_order": 0.57, "charge": -1.01, "hydrogen_bonds_accepted": 0, "angle_from_the_leaving_atom": 99}, {"atoms": "Al6–O8", "group": "OH₂", "length_ang": 1.978, "bond_order": 0.34, "charge": -0.72, "hydrogen_bonds_accepted": 0, "angle_from_the_leaving_atom": 173}, {"atoms": "Al6–O9", "group": "OH₂", "length_ang": 1.989, "bond_order": 0.33, "charge": -0.72, "hydrogen_bonds_accepted": 0, "angle_from_the_leaving_atom": 90}, {"atoms": "Al6–O11", "group": "OH₂", "length_ang": 1.984, "bond_order": 0.34, "charge": -0.72, "hydrogen_bonds_accepted": 0, "angle_from_the_leaving_atom": 91}, {"atoms": "Al6–O13", "group": "OH₂", "length_ang": 1.926, "bond_order": 0.37, "charge": -0.74, "hydrogen_bonds_accepted": 0, "angle_from_the_leaving_atom": 90}]}, {"point": "saddle 1", "what": "Between the two ends of its descents, Al6–F10 forms.", "unstable_mode_per_cm": "94i", "that_mode_mostly_changes": ["Al6–F10"], "free_energy_at_25_C_kJ_per_mol": {"ωB97M-V": 3.1, "PBE0-D3(BJ)": 15.2, "r²SCAN-D4": -1.5, "LC-ωPBE-D3(BJ)": 7.1, "CCSD(T)": 15.4, "ωB97M-V in C-PCM": 2.6}, "energy_without_thermal_terms_by_ωB97M-V_kJ_per_mol": -76.6, "centre": "Al6", "centre's_charge": 1.49, "centre's_neighbours": [{"atoms": "Al6–N5", "group": "NH₂(Al), which leaves", "length_ang": 1.908, "bond_order": 0.47, "charge": -1.04, "hydrogen_bonds_accepted": 0}, {"atoms": "Al6–O7", "group": "OH", "length_ang": 1.787, "bond_order": 0.56, "charge": -0.94, "hydrogen_bonds_accepted": 1, "angle_from_the_leaving_atom": 100}, {"atoms": "Al6–O8", "group": "OH", "length_ang": 1.792, "bond_order": 0.52, "charge": -0.93, "hydrogen_bonds_accepted": 1, "angle_from_the_leaving_atom": 111}, {"atoms": "Al6–O9", "group": "OH", "length_ang": 1.759, "bond_order": 0.64, "charge": -0.99, "hydrogen_bonds_accepted": 0, "angle_from_the_leaving_atom": 116}, {"atoms": "Al6–F10", "group": "F", "length_ang": 2.594, "bond_order": 0.13, "charge": -0.69, "hydrogen_bonds_accepted": 1, "angle_from_the_leaving_atom": 78}]}, {"point": "intermediate 1", "what": "an intermediate with the bond whole, and a new group other than water on the metal", "molecules": "Al₂H₈NO₅F + 4 H₂O", "free_energy_at_25_C_kJ_per_mol": {"ωB97M-V": -42.5, "PBE0-D3(BJ)": -49.4, "r²SCAN-D4": -50.6, "LC-ωPBE-D3(BJ)": -40.7, "CCSD(T)": -41.8, "ωB97M-V in C-PCM": -50.2}, "energy_without_thermal_terms_by_ωB97M-V_kJ_per_mol": -115.0, "centre": "Al6", "centre's_charge": 1.58, "centre's_neighbours": [{"atoms": "Al6–N5", "group": "NH₂(Al), which leaves", "length_ang": 1.914, "bond_order": 0.45, "charge": -1.06, "hydrogen_bonds_accepted": 0}, {"atoms": "Al6–O8", "group": "OH", "length_ang": 1.752, "bond_order": 0.61, "charge": -0.94, "hydrogen_bonds_accepted": 1, "angle_from_the_leaving_atom": 105}, {"atoms": "Al6–O9", "group": "OH", "length_ang": 1.751, "bond_order": 0.6, "charge": -0.95, "hydrogen_bonds_accepted": 1, "angle_from_the_leaving_atom": 110}, {"atoms": "Al6–F10", "group": "F", "length_ang": 1.715, "bond_order": 0.56, "charge": -0.66, "hydrogen_bonds_accepted": 0, "angle_from_the_leaving_atom": 106}]}, {"point": "saddle 2", "what": "Between the two ends of its descents, Al6–N5 breaks.", "unstable_mode_per_cm": "109i", "that_mode_mostly_changes": ["N5–Al6"], "free_energy_at_25_C_kJ_per_mol": {"ωB97M-V": 3.2, "PBE0-D3(BJ)": 2.8, "r²SCAN-D4": -2.7, "LC-ωPBE-D3(BJ)": 11.3, "CCSD(T)": 5.2, "ωB97M-V in C-PCM": -10.4}, "energy_without_thermal_terms_by_ωB97M-V_kJ_per_mol": -66.9, "centre": "Al6", "centre's_charge": 1.56, "centre's_neighbours": [{"atoms": "Al6–N5", "group": "NH₂(Al), which leaves", "length_ang": 3.039, "bond_order": 0.1, "charge": -1.08, "hydrogen_bonds_accepted": 0}, {"atoms": "Al6–O7", "group": "OH", "length_ang": 1.74, "bond_order": 0.65, "charge": -0.99, "hydrogen_bonds_accepted": 0, "angle_from_the_leaving_atom": 75}, {"atoms": "Al6–O8", "group": "OH", "length_ang": 1.769, "bond_order": 0.56, "charge": -0.92, "hydrogen_bonds_accepted": 1, "angle_from_the_leaving_atom": 76}, {"atoms": "Al6–O9", "group": "OH₂", "length_ang": 1.837, "bond_order": 0.43, "charge": -0.76, "hydrogen_bonds_accepted": 0, "angle_from_the_leaving_atom": 79}, {"atoms": "Al6–F10", "group": "F", "length_ang": 1.719, "bond_order": 0.53, "charge": -0.68, "hydrogen_bonds_accepted": 0, "angle_from_the_leaving_atom": 178}]}, {"point": "the products' complex", "molecules": "AlH₉NO₄⁺ + AlH₃O₃F⁻ + 2 H₂O", "free_energy_at_25_C_kJ_per_mol": {"ωB97M-V": -100.7, "PBE0-D3(BJ)": -96.6, "r²SCAN-D4": -109.5, "LC-ωPBE-D3(BJ)": -94.9, "CCSD(T)": -100.7, "ωB97M-V in C-PCM": -111.3}, "energy_without_thermal_terms_by_ωB97M-V_kJ_per_mol": -181.1, "centre": "Al6", "centre's_charge": 1.58, "centre's_neighbours": [{"atoms": "Al6–N5", "group": "NH₃(Al), which leaves", "length_ang": 5.872, "bond_order": 0, "charge": -0.8, "hydrogen_bonds_accepted": 0}, {"atoms": "Al6–O7", "group": "OH", "length_ang": 1.768, "bond_order": 0.55, "charge": -0.92, "hydrogen_bonds_accepted": 1}, {"atoms": "Al6–O8", "group": "OH", "length_ang": 1.766, "bond_order": 0.56, "charge": -0.92, "hydrogen_bonds_accepted": 1}, {"atoms": "Al6–O9", "group": "OH", "length_ang": 1.758, "bond_order": 0.59, "charge": -0.95, "hydrogen_bonds_accepted": 1}, {"atoms": "Al6–F10", "group": "F", "length_ang": 1.714, "bond_order": 0.55, "charge": -0.67, "hydrogen_bonds_accepted": 0}]}], "net_reaction": {"about": "That bond's reaction with the neutral reagent, between separate molecules in the continuum with no explicit water, each at 1 mol/L but for water, which is pure. The form of [OH][Al]([OH])(<-[OH2])[NH][Al]([OH])([OH])<-[OH2] that is used has NH₂(Al)(Al) and OH(Al) in place of the named form's NH(Al)(Al) and OH₂(Al), since none was found that is clearly lower by ωB97M-V. The form of [NH2][Al]([OH])([OH])<-[OH2] that is used has NH₃(Al) and OH(Al) in place of the named form's NH₂(Al) and OH₂(Al), since none was found that is clearly lower by ωB97M-V. Against eight measured equilibria, ωB97M-V's net reactions are 28 kJ/mol (109%) too favourable for the four in which HF replaces a borate's OH, and 6 (47%) off on average for the rest. Against the NBS tables (Wagman et al., J. Phys. Chem. Ref. Data 11, Suppl. 2, 1982), ωB97M-V in SMD hydrates a lone HF 14 kJ/mol (43%) too weakly, and a water 4 kJ/mol (16%) too strongly, which by itself makes the side with HF too high.", "smiles": "F + [OH][Al]([OH])(<-[OH2])[NH][Al]([OH])([OH])<-[OH2] >> [NH2][Al]([OH])([OH])<-[OH2] + [OH][Al]([OH])(<-[OH2])[F]", "free_energy_at_25_C_kJ_per_mol": {"ωB97M-V": -92.0, "PBE0-D3(BJ)": -82.6, "r²SCAN-D4": -89.3, "LC-ωPBE-D3(BJ)": -86.6, "CCSD(T)": -95.7, "ωB97M-V in C-PCM": -84.1}, "energy_without_thermal_terms_by_ωB97M-V_kJ_per_mol": -79.5}, "starts_in_the_search": 11646, "series": ["M(OH)₂(H₂O)–NHM(OH)₂(H₂O), in which what changes is the element M", "Al(OH)₂(H₂O)–NHAl(OH)₂(H₂O) with each etchant"], "structures_ang": {"the separate cluster": ["O 1.614 1.136 1.628", "Al 1.517 0.508 0.015", "O 2.827 0.975 -1.020", "O 1.413 -1.341 0.063", "N -0.236 0.937 -0.591", "Al -1.730 -0.054 0.120", "O -2.126 0.526 1.719", "O -3.175 0.139 -0.840", "O -1.031 -1.698 0.063", "H 2.448 1.080 2.113", "H 1.915 -1.864 -0.584", "H -0.255 0.839 -1.614", "H 0.401 -1.661 0.070", "H -0.409 1.936 -0.425", "H -1.412 0.585 2.367", "H -3.188 -0.247 -1.725", "H -1.440 -2.419 0.561", "H 2.867 0.623 -1.920"], "the reactants' complex": ["O -0.143 1.673 2.205", "Al -0.801 0.058 2.536", "O 0.567 -0.980 2.979", "O -2.188 0.023 3.597", "N -1.298 -0.698 0.864", "Al 0.040 -0.843 -0.608", "O -0.535 -2.374 -1.369", "O 1.490 -0.818 -1.954", "O 1.294 -1.775 0.621", "F 2.329 1.557 -1.984", "O -1.096 0.274 -1.791", "O 0.084 2.261 -3.057", "O 0.868 0.799 -0.035", "H 1.236 -2.741 0.553", "H 1.221 -0.667 3.618", "H 1.249 -1.175 -2.822", "H -2.113 0.412 4.479", "H -2.104 -0.186 0.493", "H -1.297 -2.801 -0.961", "H 1.917 0.089 -2.103", "H -0.181 3.135 -2.731", "H 1.137 -1.540 1.595", "H -1.660 -1.642 1.036", "H -0.688 1.056 -2.278", "H -1.583 -0.245 -2.451", "H 1.000 2.102 -2.691", "H -0.764 2.413 2.161", "H 0.551 1.332 0.752", "H 1.469 1.300 -0.653"], "saddle 1": ["O 0.100 -2.136 2.043", "Al 0.472 -0.612 1.149", "O 1.990 -1.261 0.150", "O -0.955 0.365 2.093", "N -0.658 -0.920 -0.454", "Al -0.513 0.131 -2.039", "O -1.927 1.202 -1.823", "O 0.877 1.259 -1.941", "O -0.761 -0.712 -3.563", "F 1.599 -1.365 -2.210", "O 1.686 -0.221 2.700", "O -2.274 2.071 0.643", "O 1.043 1.197 0.604", "H -0.467 -2.767 1.583", "H 2.848 -0.846 0.324", "H -3.227 2.101 0.818", "H -1.517 1.022 1.562", "H -0.509 -1.899 -0.718", "H -2.056 1.901 -2.478", "H 1.682 0.795 -2.222", "H -0.020 -1.309 -3.742", "H -1.634 -0.889 -0.144", "H 1.866 -1.318 -0.917", "H 2.016 -0.999 3.179", "H 2.445 0.369 2.563", "H -1.564 -0.221 2.568", "H -2.181 1.766 -0.312", "H 1.040 1.334 -0.413", "H 0.598 1.963 0.997"], "intermediate 1": ["O 0.435 0.895 1.348", "Al 0.442 1.288 -0.429", "O 2.069 1.885 -0.666", "O -0.914 2.306 -0.832", "N 0.163 -0.330 -1.393", "Al -0.919 -1.734 -0.672", "O 1.960 -1.113 1.771", "O 0.118 -2.573 0.465", "O -2.363 -1.074 0.067", "F -1.341 -2.742 -1.994", "O -1.889 0.286 2.279", "O 3.774 -0.174 -0.085", "O -3.318 1.154 -1.306", "H 1.069 0.125 1.609", "H 2.299 2.255 -1.530", "H -0.976 3.194 -0.456", "H 3.231 0.624 -0.315", "H -0.230 -0.077 -2.309", "H 2.679 -0.894 1.129", "H -0.199 -3.377 0.898", "H -2.130 -0.295 1.494", "H -2.812 -0.367 -0.451", "H 1.084 -0.730 -1.614", "H -1.849 -0.306 3.045", "H -0.467 0.688 1.780", "H 1.356 -1.747 1.297", "H 4.586 0.174 0.313", "H -2.450 1.619 -1.179", "H -3.406 1.041 -2.264"], "saddle 2": ["O 1.597 0.683 0.119", "Al 0.903 0.954 -1.506", "O 1.559 2.445 -2.128", "O -0.900 1.159 -1.202", "N 0.923 -0.647 -2.373", "Al -0.650 -2.401 -0.452", "O 0.064 -3.495 -1.600", "O -1.832 -1.206 -1.004", "O 0.553 -1.630 0.702", "F -1.476 -3.421 0.657", "O -1.654 2.731 0.755", "O 0.284 1.590 2.292", "O -0.312 -0.964 3.064", "H 2.558 0.752 0.220", "H 1.375 2.686 -3.046", "H -1.368 0.249 -1.100", "H -1.234 1.777 -0.479", "H 1.831 -1.087 -2.527", "H 0.575 -3.043 -2.286", "H -2.715 -1.270 -0.611", "H 0.222 -1.474 1.649", "H 1.049 -0.778 0.461", "H -2.538 2.523 1.093", "H 0.393 -0.740 -3.241", "H -1.021 2.391 1.437", "H 0.838 1.319 1.510", "H 0.848 2.160 2.837", "H -0.105 -0.002 2.952", "H 0.233 -1.263 3.808"], "the products' complex": ["O 0.889 0.692 -1.706", "Al 0.487 -1.020 -1.421", "O 0.527 -2.311 -2.627", "O -1.447 -0.749 -1.662", "N 2.450 -1.386 -1.035", "Al -2.275 1.235 1.264", "O -2.441 1.300 -0.495", "O -1.968 -0.482 1.542", "O -0.948 2.215 1.872", "F -3.738 1.710 2.020", "O 1.503 1.772 0.761", "O 1.966 -0.565 2.013", "O 0.100 -1.427 0.356", "H 0.162 1.248 -2.018", "H -0.292 -2.562 -3.072", "H -1.776 -0.788 -2.574", "H -1.994 -0.812 2.450", "H 2.623 -2.331 -0.680", "H -2.215 2.124 -0.946", "H -1.862 0.085 -1.232", "H -1.116 3.148 2.061", "H 2.991 -1.304 -1.900", "H 1.306 1.423 -0.145", "H 2.876 -0.741 -0.366", "H 0.614 1.984 1.146", "H 1.662 -0.507 2.932", "H 1.865 0.356 1.640", "H 0.816 -1.216 1.028", "H -0.765 -1.091 0.792"]}, "run_times": ["search by a learned potential (OrbMol-v2) plus a model of solvation (29 atoms): 660 s on 32 vCPUs (Intel Xeon).", "convergence of saddles, with the descents to their ends, by B3LYP-D4 in C-PCM water, in PySCF, 3 runs (29 atoms): 499 to 877 s each on 8 vCPUs (AMD EPYC).", "relaxation of the lowest candidates by B3LYP-D4 in C-PCM water, in PySCF, 6 runs (18 to 29 atoms): 235 to 500 s each on 8 vCPUs (AMD EPYC, Intel Xeon).", "search by a learned potential (OrbMol-v2) plus a model of solvation, 10 runs (11 to 29 atoms): 48 to 1,062 s each on 16 vCPUs (AMD EPYC, Intel Xeon).", "vibrations by B3LYP-D4 in C-PCM water, in PySCF, 7 runs (29 atoms): 414 to 1,091 s each on 32 vCPUs (AMD EPYC, Intel Xeon).", "def2-TZVPD single points in PySCF, in four functionals in SMD water, and in ωB97M-V also in C-PCM and a vacuum, 8 runs (29 atoms): 519 to 810 s each on 8 vCPUs (AMD EPYC, Intel Xeon).", "vibrations by B3LYP-D4 in C-PCM water, in PySCF (18 atoms): 231 s on 16 vCPUs (AMD EPYC).", "relaxation of the lowest candidates by B3LYP-D4 in C-PCM water, in PySCF, 8 runs (2 to 11 atoms): 12 to 121 s each on 4 vCPUs (AMD EPYC, Intel Xeon).", "vibrations by B3LYP-D4 in C-PCM water, in PySCF, 5 runs (2 to 11 atoms): 7 to 144 s each on 4 vCPUs (AMD EPYC, Intel Xeon).", "def2-TZVPD single points in PySCF, in four functionals in SMD water, and in ωB97M-V also in C-PCM and a vacuum, 6 runs (2 to 18 atoms): 11 to 391 s each on 4 vCPUs (AMD EPYC, Intel Xeon).", "search by a learned potential (OrbMol-v2) plus a model of solvation, 2 runs (2 to 9 atoms): 11 to 191 s each on 4 vCPUs (AMD EPYC)."]}